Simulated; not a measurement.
{"formula": "LaY2Ru", "space_group": "Cmcm", "property": "relaxed structure and formation energy", "method": {"name": "r²SCAN", "program": "dft", "known_error": "On alloys and other crystals with few anions or none in our tests, it missed measured formation enthalpies by 0.05 eV per atom and volumes by 1.5% on average. Its competing phases and elements may have used any of our builds. Put on one zero, their energies agreed within 0.13 meV per atom in nine of ten, but about one magnetic run in fifty ended in another state."}, "notes": ["A learned potential took the relaxation's first steps, and DFT finished it. No distortion of lower symmetry was looked for, except any that an order of spins or orbitals brings, so the crystal may be unstable against one.", "The hull is built from a list of measured and predicted phases of these elements, in the same method. Most of those were relaxed by a learned potential and then loosely by DFT, which in a few left the potential's cell as it was.", "In our tests the cohesive energies of 22 transition metals missed by 0.4 eV per atom on average, and a compound carries its elements' errors in proportion.", "The states at the Fermi level are averaged over about 0.1 eV.", "The formation energy is relative to double hcp La, hcp Y (ferromagnetic in r²SCAN, unlike the real metal; the moments lower that metal by about 40 meV per Y atom) and hcp Ru."], "caution": "Some of these results are doubtful; see the notes after them.", "values": {"formation_energy_eV_per_atom": -0.252, "energy_above_hull_meV_per_atom": 38, "cohesive_energy_eV_per_atom": 4.87, "band_gap_eV": 0.0, "states_at_fermi_level_per_eV_per_atom": 0.96, "unenhanced_sommerfeld_coefficient_mJ_per_K2_per_mol_of_atoms": 2.27, "density_g_per_cm3": 6.04, "volume_Å3_per_atom": 28.69, "magnetic_order": "ferromagnetic", "kind_of_order_is_decided_in_this_method": false, "net_moment_μB_per_formula_unit": 0.35, "dimensions_of_bonding": 3, "is_polar": false, "nearest_neighbours_Å": {"La–Ru": 2.72, "Y–Ru": 2.94}, "neighbours": {"La": "2 Ru at 2.72 Å (91° apart), 10 Y (6 at 3.74 and 4 at 3.83 Å) and 2 La at 3.88 Å", "Y": "3 Ru (2 at 2.94 and 1 at 3.30 Å, the nearest two 83° apart), 3 Y (1 at 3.35 and 2 at 3.52 Å) and 5 La (3 at 3.74 and 2 at 3.83 Å)", "Ru": "2 La at 2.72 Å and 6 Y (4 at 2.94 and 2 at 3.30 Å)"}, "shortest_distances_of_other_pairs_Å": {"Ru–Ru": 3.88}, "lowest_mixture_of_other_formulas": [{"formula": "Y5Ru2", "space_group": "C2/c", "share_of_atoms": 0.438, "formation_energy_eV_per_atom": -0.323, "structure_is_from": "the Materials Project"}, {"formula": "La4Ru", "space_group": "I4_1/amd", "share_of_atoms": 0.312, "formation_energy_eV_per_atom": -0.244, "structure_is_from": "Alexandria"}, {"formula": "Y3Ru", "space_group": "Pnma", "share_of_atoms": 0.25, "formation_energy_eV_per_atom": -0.293, "structure_is_from": "the Materials Project"}], "energy_above_that_mixture_meV_per_atom": 38}, "structure": {"cell": {"a": 3.875, "b": 12.397, "c": 9.556}, "sites": [["La", "4c", 0, 0.0831, 0.25], ["Y", "8f", 0, 0.3533, 0.0749], ["Ru", "4c", 0, 0.737, 0.25]], "relaxed_in": "r²SCAN", "before_relaxation": {"source": "a calculated one from the Alexandria database", "space_group": "Cmcm", "cell": {"a": 3.904, "b": 12.322, "c": 9.472}, "sites": [["La", "4c", 0, 0.0798, 0.25], ["Y", "8f", 0, 0.3537, 0.0724], ["Ru", "4c", 0, 0.7393, 0.25]]}}, "notes_on_the_results": {"notes": ["Another structure of this formula, one from Alexandria in space group Pnma, lies 38 meV per atom below the crystal. That structure has a formation energy of −0.291 eV per atom and 28.4 Å³ per atom, and is listed with 16 atoms in its primitive cell. On its own mesh of k-points, that structure's gap is zero in r²SCAN.", "The magnetic order is undecided, since a rougher run with opposed spins, which are slight within the atomic spheres, ended near or below parallel spins and wasn't followed up. DFT often gives a metal weak moments that the real one lacks, so this one's may not be real."]}, "run_times": {"relaxation_and_ground_state": ["The learned potential PET-MAD, first guess at the structure, which DFT may not use (8 atoms): 13 s on 4 vCPUs (AMD EPYC).", "r²SCAN single point, 9 runs (8 atoms): from 15 s (162 k-points, light settings) to 2.5 min (162 k-points, spin-polarised, light settings) on 4 vCPUs, summing to 9.1 min.", "r²SCAN single point, 2 runs (8 atoms, spin-polarised): 28 s (162 k-points, light settings) and 28 s (432 k-points) on 16 vCPUs (AMD EPYC).", "r²SCAN relaxation (8 atoms, 160 k-points, spin-polarised, 6 steps): 46 s on 16 vCPUs (Intel Xeon).", "r²SCAN single point with band energies (8 atoms, 432 k-points, bands at 187 k-points, spin-polarised): 41 s on 16 vCPUs (AMD EPYC).", "Together these used 75 vCPU-minutes."]}}